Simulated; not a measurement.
{"step": "HfNBr3* → HfBr3* + N*", "face": "HfN(100)", "about": "Part of a network of reactions for the thermal atomic layer deposition of HfN on itself. The slab was cut from the crystal at rev-vdW-DF2's lattice (a = 4.529 Å), and is 6.9 Å thick, with its lowest 50% of atoms held and Hf and N outermost. In rev-vdW-DF2 it had the lowest surface energy of 6 endings with the film's own formula, of 6 low-index faces that aren't polar, each in its smallest cell. In rev-vdW-DF2's tests of this slab with Cl, CO and an adatom, a finer k-mesh than the energies' moved an energy of adsorption by up to 0.02 eV (1.1%), a wider cell (where the site was the same) by 0.01 eV (0.6%), and more held layers by 0.07 eV (3.0%), where the percentages are of those energies' mean size. Its low work function can bring the program's warning of density in the vacuum, but 7.5 Å more vacuum moved the energies of NH₃, NH₂ and Br by at most 0.001 eV (0.1% of their binding). Vibrations are taken on a rigid slab, so by the reduced mass the stretch of a bond to one of its N, other than H's, can be a quarter or more too low.", "method": "Plane-wave PAW DFT in our DFT code. rev-vdW-DF2 made the structures and vibrations, from starts that learned potentials proposed, and r²SCAN+rVV10, optB88-vdW and RPBE are single points on those structures. optB88-vdW is close kin to rev-vdW-DF2, so their agreement shows little, and RPBE has no dispersion, so it binds large fragments too weakly. A star marks what is adsorbed. Each fragment is alone in its cell on a clean face, where a film that grows is crowded and rough. Energies are electronic, with no zero-point energy unless they say so. The slab is Hf40N40, with its lowest 40 atoms held, in a cell of 1.03 nm² by 25 Å, with a dipole correction. Its k-mesh is 2×2 shifted for structures and 3×3 for energies, which are extrapolated from a Gaussian smearing of 0.2 eV. Each energy had a search for lower electronic states. rev-vdW-DF2's also tested for a magnet, and the other methods have spin only where it found one. Wavenumbers are with the slab held still, so by the reduced mass the stretch of a bond to one of its atoms is too low, by up to about half where that atom is much the lighter. Reactants and products are each at their lowest found, and apart, from runs that aren't among those timed here. Atoms count as bonded within 1.22 times the sum of their covalent radii plus 0.1 Å, and hollows of different stacking aren't told apart.", "search": "The learned potential PET-MAD began 18 scans and 40 guesses with the bonds half made, and refined the lowest, which it also tried at 24 other places. Another learned potential climbed from 32 copies of the lowest tops. DFT tried 3 of the lowest paths, and a lower one may exist. Moves between sites and conformers are taken to be faster than the step. One calculator jumped between all these structures, which is the likely cause of any warning on its trajectory's energy.", "known_errors": ["Against 15 barriers of small molecules on Ru, Rh, Ir and NiAl, derived from measurements (three are those of functionals that match molecular beams, one of them RPBE), the mean absolute error was 0.41 eV (46% of the mean size) in rev-vdW-DF2, 0.50 (55%) in r²SCAN+rVV10, 0.35 (39%) in optB88-vdW and 0.16 (18%) in RPBE. On average rev-vdW-DF2 put the 7 from the gas 0.56 eV (77%) too low, the 5 splittings on the surface 0.29 eV (31%) too low and the 3 recombinations 0.28 eV (22%) too high. In rev-vdW-DF2, 29 differences between them of over 0.2 eV (0.87 on average) were 58% off, and 86% had the right sign. So rev-vdW-DF2 missed our pass mark (0.2 eV and 25%, with differences under 50% off and 85% right in sign). RPBE met it. Trends between faces are barely tested. No measured case had a halogen, a precursor or a large ligand, or was on Mo or a silicide.", "In all 26 whole reactions that were checked against tabulated enthalpies (of metal halides, carbonyls and RuO₄), all four methods put the way from the gaseous precursor to the film too far uphill, by a mean 1.6 to 1.9 eV a molecule (47% to 57% of the mean size). Their spread doesn't show this error, and how it's shared among the steps is unknown.", "A random 162 steps were searched again on PET-MAD alone, about three times as hard and from another seed. In rev-vdW-DF2 its top was over 0.1 eV lower (about 14% of a typical barrier) in 24, and that much higher in 11. Only 10 of the lower ones were converged saddles that lead to the products, and those were at most 0.5 eV lower.", "As a test of the program alone, VASP made r²SCAN+rVV10 single points on the same structures for 1099 steps of smaller fragments without spin. Its barriers differed from our DFT code's by a mean 0.004 eV (0.6% of their mean size), and by at most 0.03."], "outcome": "On the lowest proposed path DFT found no saddle, and its products relaxed straight back to the reactants. The path may rise further, so the barrier is a lower bound for it. The top is no stationary point: DFT relaxed it with its reacting coordinates held where PET-MAD's path was highest, and with springs on any other bond within the adsorbate that was about to part.", "top_above_the_reactants_eV": {"rev-vdW-DF2": 2.92, "r²SCAN+rVV10": 3.09, "optB88-vdW": 2.9, "RPBE": 2.97, "range": "0.19 eV, 6% of their mean size (0.19 eV without RPBE)"}, "reaction_energy_eV": {"rev-vdW-DF2": 2.88, "r²SCAN+rVV10": 2.82, "optB88-vdW": 2.83, "RPBE": 2.8, "range": "0.08 eV, 3% of their mean size (0.06 eV without RPBE)", "signs": "agree"}, "rates": {"about": "By transition-state theory, at kT/h over the highest in free energy of the top and the two sides, with no tunnelling, diffusion or count of equivalent paths. Where two fragments meet, a constant is per site, and is to be multiplied by both coverages. The adsorbate's atoms vibrate harmonically on a rigid slab, with imaginary modes and those under 50 cm⁻¹ raised to that, which understates the entropy of what is loosely bound.", "°C": [200, 300, 400], "forward": {"rev-vdW-DF2_zero_point_change_to_the_top_eV": -0.02, "rev-vdW-DF2_prefactor_over_the_top_at_300_°C_per_s": "2.8e+12", "log10_rate_constant_per_s": {"rev-vdW-DF2": [-18.4, -13.0, -9.2], "r²SCAN+rVV10": [-20.2, -14.5, -10.5], "optB88-vdW": [-18.2, -12.8, -9.0], "RPBE": [-19.0, -13.5, -9.6], "range": [2.0, 1.7, 1.5], "range_without_RPBE": [2.0, 1.7, 1.5]}}, "backward": {"rev-vdW-DF2_zero_point_change_to_the_top_eV": -0.01, "rev-vdW-DF2_prefactor_over_the_top_at_300_°C_per_s": "1.3e+12", "log10_rate_constant_per_s": {"rev-vdW-DF2": [11.7, 11.8, 11.8], "r²SCAN+rVV10": [9.4, 9.9, 10.2], "optB88-vdW": [11.5, 11.6, 11.7], "RPBE": [10.4, 10.7, 10.9], "range": [2.3, 1.9, 1.6], "range_without_RPBE": [2.3, 1.9, 1.6]}}}, "in_rev-vdW-DF2": {"apart": {"HfNBr3*": "Hf to 4 Hf and 1 N; Br to 1 Hf (×3); N to 1 Hf", "HfBr3*": "Hf to 4 Hf and 1 N; Br to 1 Hf (×3)", "N*": "N to 2 Hf"}, "along_the_path": {"before": {"eV_against_the_top_on_the_structures_mesh": -2.93, "parting_Hf1–N5_Å": 1.89, "bonded": "Hf to 4 Hf and 1 N; Br to 1 Hf (×3); N to 1 Hf"}, "top": {"eV_against_the_top_on_the_structures_mesh": 0.0, "parting_Hf1–N5_Å": 3.4, "bonded": "Hf to 4 Hf and 1 N; Br to 1 Hf (×3); N to 2 Hf"}}, "at_the_top": {"bonds_to_the_slab_Å": {"Hf1–N(s)": [2.15], "Hf1–Hf(s)": [3.08, 3.1, 3.19, 3.24], "Br2–Hf(s)": [2.8], "Br3–Hf(s)": [2.79], "Br4–Hf(s)": [2.74], "N5–Hf(s)": [2.01, 2.04]}, "own_bonds_Å": {"Hf1–Br2": 2.6, "Hf1–Br3": 2.64, "Hf1–Br4": 2.64}, "bader_charge_e": -1.72, "bader_charges_e": {"Hf1": 1.58, "Br2": -0.64, "Br3": -0.66, "Br4": -0.64, "N5": -1.36}, "work_function_eV": {"clean": 2.87, "with_it": 3.72}, "d_band_centre_of_the_bonded_atoms_when_clean_eV": 1.44, "largest_move_of_a_slab_atom_Å": 0.46, "wavenumbers_cm-1": "35 45 53 64 78 105 107 119 144 176 188 205 290 417 588", "structure_Å": "Hf1 0.00 0.00 2.16; Br2 -1.21 -2.24 2.73; Br3 0.92 2.40 2.79; Br4 2.37 -1.00 2.76; N5 -3.29 0.65 1.61; Hf(s) 1.10 2.16 0.02; Hf(s) 2.19 -0.91 0.03; Hf(s) -2.01 1.12 0.13; Hf(s) -0.89 -1.99 -0.04; N(s) 0.09 0.10 0.02; Hf(s) -4.74 0.15 0.27"}}, "notes": ["Another path has a saddle in rev-vdW-DF2, at +0.63 eV from this top."], "run_times": ["a search for a fragment's poses with the learned potential PET-MAD (85 atoms): 507 s on 16 vCPUs (Intel Xeon).", "a search for a step's saddles with the learned potential PET-MAD (85 atoms): 982 s on 16 vCPUs (Intel Xeon).", "rev-vdW-DF2 search for a saddle and its ends in our DFT code, with the learned potential PET-MAD choosing the steps, 2 runs (85 atoms): 1,585 to 1,979 s each on 16 vCPUs (Intel Xeon).", "rev-vdW-DF2 relaxation of a slab in our DFT code (80 atoms): 41 s on 16 vCPUs (AMD EPYC).", "rev-vdW-DF2 single point on a slab in our DFT code, with a search for lower electronic states, 3 runs (80 to 85 atoms): 50 to 2,160 s each on 16 vCPUs (AMD EPYC, Intel Xeon).", "r²SCAN+rVV10 single point on a slab in our DFT code, with a search for lower electronic states, 2 runs (80 to 85 atoms): 185 to 266 s each on 16 vCPUs (AMD EPYC).", "optB88-vdW single point on a slab in our DFT code, with a search for lower electronic states, 2 runs (80 to 85 atoms): 55 to 68 s each on 16 vCPUs (AMD EPYC).", "RPBE single point on a slab in our DFT code, with a search for lower electronic states, 2 runs (80 to 85 atoms): 60 to 110 s each on 16 vCPUs (AMD EPYC, Intel Xeon).", "searches for saddles and their ends with a learned potential, and not DFT (85 atoms): 21 s on one shared H100.", "rev-vdW-DF2 force constants of an adsorbate by finite differences in our DFT code (85 atoms): 600 s on 16 vCPUs (Intel Xeon)."]}